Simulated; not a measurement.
{"formula": "K2LiMoCl6", "space_group": "R-3m", "property": "refractive index and optical absorption", "method": {"name": "r²SCAN+U+rVV10 by independent particles, moved to HSE06's gap, without excitons, local fields, phonons or spin–orbit coupling", "program": "dft", "known_error": "We have no test on magnets, and in our tests on 54 other crystals with direct gaps over 1.2 eV, it missed the refractive index measured below the gap by 3% on average."}, "notes": ["In a magnet one shift for all transitions is crude, and those within an ion's own shell, which colour many such crystals, are missing.", "The onsets share the error of HSE06's gap. In our one test on a magnet of a 4d or 5d metal HSE06's gap was about 2 eV wider than the measured one, and in 44 magnetic insulators of 3d metals it missed by 0.7 eV on average.", "The remaining notes are on the crystal's structure and ground state.", "r²SCAN+U+rVV10 can choose the wrong magnetic order, or give one to a crystal that really has none."], "caution": "Some of these results are doubtful; see the notes after them.", "values": {"refractive_index_at_long_wavelengths": 1.81, "electronic_permittivity": 3.27, "refractive_index_at_589_nm": 1.85, "refractive_index_at_589_nm_by_polarisation": {"across c": 1.85, "along c": 1.86}, "birefringence_at_long_wavelengths": 0.008, "birefringence_at_589_nm": 0.009, "abbe_number": 26, "onset_of_direct_absorption_at_1_per_μm_eV": 3.85, "onset_above_band_gap_eV": 0.34, "onset_of_direct_absorption_at_10_per_μm_eV": 4.98, "direct_absorption_at_589_nm_per_μm": 0, "efficiency_of_an_ideal_solar_cell_0.5_μm_thick_by_direct_absorption_percent": 0.1}, "structure": {"cell": {"a": 6.952, "c": 35.108}, "sites": [["K", "6c", 0, 0, 0.1264], ["K", "6c", 0, 0, 0.293], ["Li", "6c", 0, 0, 0.4136], ["Mo", "3a", 0, 0, 0], ["Mo", "3b", 0, 0, 0.5], ["Cl", "18h", 0.1652, 0.8348, 0.4587], ["Cl", "18h", 0.1652, 0.8348, 0.0407]], "relaxed_in": "r²SCAN+U+rVV10 (U = 2.7 eV on Mo)", "starting_structure": "a calculated one from the Alexandria database"}, "ground_state": {"method": "r²SCAN+U+rVV10", "program": "dft", "energy_above_hull_meV_per_atom": 14, "magnetic_order": "antiferromagnetic"}, "notes_on_the_results": {"notes": ["Every transition is moved down by 0.05 eV, which makes the least direct gap 3.56 eV, as in HSE06. The band gap in HSE06 is 3.51 eV, and without phonons nothing is absorbed between the two.", "The transition across r²SCAN+U+rVV10's least direct gap is forbidden or nearly so: its Kane energy 2|p|²/m is under 0.01 eV. The first transition at that point whose mean Kane energy is 1 eV or more lies 1.36 eV higher.", "Some polarisation reaches 1 per μm at 3.82 eV, and at 4.17 eV all of them do, a spread of 0.35 eV. By axis, it is first reached at 4.06 eV across c and 3.83 eV along c. In between, the strongest absorption falls back to 1.3 per μm, at 3.97 eV.", "Up to 11 eV, the mean ε₂, smoothed by 0.1 eV, has 5 peaks, of which the lowest in energy and the most prominent are 0.33 at 4.4 eV, 3.1 at 5.4 eV, 2.7 at 6.1 eV and 4.1 at 9.3 eV.", "The order of its spins splits polarisations that the given structure makes alike, so the spread of the onsets is unsure, and the birefringence may owe something to that order.", "The remaining notes are on the crystal's structure and ground state.", "The gap in r²SCAN+U+rVV10 may be too narrow, but a U on Mo or W can also open a gap in a crystal that is really a metal."]}, "run_times": {"this_property": ["HSE06 single point with band energies (40 atoms, 9 k-points, bands at 8 k-points, spin-polarised): 2.4 min on 32 vCPUs (Intel Xeon).", "PBEsol+U single point (40 atoms, 4 k-points, spin-polarised): 26 s on 4 vCPUs (Intel Xeon).", "HSE06 single point (40 atoms, 9 k-points, spin-polarised): 33 s on 32 vCPUs (Intel Xeon).", "r²SCAN+U+rVV10 single point with independent-particle optics (40 atoms, 64 k-points, 352 bands, k·p interpolation between the k-points, spin-polarised): 7.6 min on 16 vCPUs (Intel Xeon).", "r²SCAN+U+rVV10 single point with independent-particle optics (40 atoms, 64 k-points, 1 k-point for the optics, 110 empty bands, spin-polarised): 3.6 min on 16 vCPUs (Intel Xeon).", "Together these used 4.6 vCPU-hours."]}}